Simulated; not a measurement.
{"formula": "Tl2UPuSe4", "space_group": "P2/m", "property": "magnetic ground state among collinear orders", "method": {"name": "r²SCAN+rVV10", "program": "dft", "known_error": "On compounds of Ce, Yb and the actinides in our tests, it told rightly whether a magnet has a net moment or is an antiferromagnet in 29 of 41, and gave moments to 30 of 43 that have no magnetic order."}, "notes": ["The moments are spins alone, and a site's is that within a sphere whose radius is about 0.4 of its atom's shortest bond.", "A label such as Se1 counts that element's sites, in the structure's order.", "The values with spin–orbit coupling rest on a further run, with no atom moved and the spins started along c. All the others leave it out. A small change in an actinide's spin doesn't show that the coupling matters little.", "A partly filled 5f shell has several states in r²SCAN, and a calculation can end in one that is up to 0.1 eV per atom above the lowest, with another gap and another ranking of the magnetic orders.", "The moments on uranium and plutonium are the spins alone, without the orbital moment, which opposes the spin and is usually as large or larger. The real moments on uranium and plutonium, and their order, may be quite different, or they may vanish. With five 5f electrons plutonium's real moment is about 1 μB at most, and with six it is zero, so a larger spin here doesn't mean a larger real moment.", "r²SCAN puts the filled 5f levels of uranium and plutonium too high and the empty ones too low, so the real gap may be much wider than r²SCAN's.", "The ground state's band edges weren't searched for again with spin–orbit coupling, so its gap with that may be too wide. The ground state's two gaps alone don't show whether spin–orbit coupling has inverted the bands."], "caution": "Some of these results are doubtful; see the notes after them.", "structure": {"cell": {"a": 7.379, "b": 4.248, "c": 8.045, "beta": 107.83}, "sites": [["Tl", "1a", 0, 0, 0], ["Tl", "1e", 0.5, 0.5, 0], ["U", "1f", 0, 0.5, 0.5], ["Pu", "1g", 0.5, 0, 0.5], ["Se", "2m", 0.2358, 0, 0.7101], ["Se", "2n", 0.2626, 0.5, 0.2903]], "relaxed_in": "r²SCAN+rVV10", "starting_structure": "a calculated one from the Alexandria database"}, "values": {"magnetic_order": "antiferromagnetic", "kind_of_order_is_decided_in_this_method": false, "net_moment_μB_per_formula_unit": 0.0, "site_moments_μB": {"U": [2.55, -2.55], "Pu": [4.91, -4.91], "Se1": [0.05, -0.05, 0.03, -0.03], "Se2": [0.06, -0.06, 0.0]}, "with_spin_orbit": {"sizes_of_spin_moments_μB": {"U": 2.41, "Pu": 4.72}}, "without_it_on_the_same_k_points": {"sizes_of_spin_moments_μB": {"U": 2.55, "Pu": 4.91}}}, "ground_state": {"method": "r²SCAN+rVV10", "program": "dft", "energy_above_hull_meV_per_atom": 2}, "notes_on_the_results": {"notes": ["The lowest orders lie so close that the rougher and the final runs rank them differently, so the kind of order isn't decided.", "By their coarse meshes of k-points, the list's energies can be several meV off.", "Spins are opposed in half of the Pu–Pu pairs at 4.25 Å and in half of the U–U pairs at 4.25 Å. The spins form (110) layers 3.6 Å apart, two up and two down.", "This is the lowest state found from 17 collinear starts. The list's distances and energies, per U or Pu atom, are from rougher runs with fewer k-points, on the structure relaxed from parallel spins. With the two compared states relaxed and with the full k-points, this state lies 1.0 meV per U or Pu atom below parallel spins. The order that is lowest in the list has no final run to set against this one, so the pattern of the opposed spins is in doubt. The list leaves out further states, from +10.9 up.", "In its magnetic order, a distortion strains the crystal by up to 0.4%, which is averaged out in the structure that is given."]}}